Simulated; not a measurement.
{"formula": "Bi2(SO4)3", "space_group": "C2/c", "property": "large polarons", "method": {"name": "r²SCAN, by Fröhlich's model and Feynman's solution of it, from the band masses, the Born charges and the vibrations at Γ", "program": "dft", "known_error": "In our tests on six simple semiconductors and halides, the electrons' coupling lay within 20% of the value that follows from measurements in five (listed by Devreese, arXiv:cond-mat/0004497) and was half of it in CuCl (whose measured phonon we took from memory), and holes, edges of d or f bands and compounds of Pb, Bi or Po weren't tested."}, "notes": ["Spin–orbit coupling is left out. Where an edge is made of the levels of Bi, other than s levels, it can change that carrier's mass severalfold, and the other values change with the mass.", "Masses are in electron masses, at the polar phonons' energy from each band edge, and α is the Fröhlich coupling. The model leaves out short-range forces, which can trap a carrier whatever its α.", "Here k is in the reciprocal vectors of the cell that is given.", "The remaining notes are on the crystal's structure and ground state.", "With spin–orbit coupling a gap in r²SCAN is usually too narrow, so it needn't be nearer the real one than the gap without."], "caution": "The crystal's structure or ground state is in some doubt; see the notes after the results.", "values": {"electron_frohlich_coupling": null, "electron_polaron_binding_meV": null, "electron_polaron_mass_m_e": null, "hole_frohlich_coupling": 10.0, "hole_polaron_binding_meV": null, "hole_polaron_mass_m_e": null, "mean_longitudinal_polar_phonon_meV": 44}, "structure": {"cell": {"a": 17.426, "b": 6.807, "c": 8.354, "beta": 101.53}, "sites": [["Bi", "8f", 0.1498, 0.1051, 0.0527], ["S", "4e", 0, 0.9295, 0.25], ["S", "8f", 0.189, 0.4088, 0.6937], ["O", "8f", 0.0214, 0.1906, 0.8993], ["O", "8f", 0.0693, 0.0559, 0.2439], ["O", "8f", 0.1425, 0.409, 0.166], ["O", "8f", 0.1517, 0.2544, 0.5847], ["O", "8f", 0.1982, 0.3522, 0.8698], ["O", "8f", 0.2285, 0.056, 0.3261]], "relaxed_in": "r²SCAN", "starting_structure": "a calculated one from the Materials Project"}, "ground_state": {"method": "r²SCAN", "program": "dft", "energy_above_hull_meV_per_atom": 0, "magnetic_order": "none"}, "notes_on_the_results": {"notes": ["ε∞ is 3.21 and ε₀ is 19.4, and 1/ε∞ − 1/ε₀, as a mean over directions, is 0.260. The longitudinal polar modes that screen most lie between 21 and 152 meV. One mean stands for them only roughly.", "Electrons, at the zone-boundary point k = (0.5, 0.5, 0): the conductivity mass is 2.3, and α uses ⟨√m⟩² = 2.5. Summed over the polar modes, α is 7.79, and with a mean phonon of 44 meV the length √(ħ/2mω) is 5.9 Å. The polaron is bound by 411 meV, and its mass is 110. With the band's anisotropy, the coupling adds to the polaron's mass, to first order, as α = 9.78 would in a round band. By direction and band, the masses run from about 1.1 to 29 or more, so one mass stands for them only roughly. The polaron's binding and mass are unsure, since so strongly coupled a carrier may well trap itself and hop, which a large polaron's model doesn't describe. Another valley at the zone-boundary point k = (1, 0, 0), 0.11 eV further from the gap, is left out. None of these numbers for the electrons counts as a value, since in some directions their band turns back short of the energy at which its mass is fitted, so that the fitted masses jump from one direction to the next.", "Holes, at a point near k = (0, 0.29, 0): the conductivity mass is 4.2, and α uses ⟨√m⟩² = 4.0. Summed over the polar modes, α is 10.01, and with a mean phonon of 44 meV the length √(ħ/2mω) is 4.6 Å. The polaron is bound by 590 meV, and its mass is 680. With the band's anisotropy, the coupling adds to the polaron's mass, to first order, as α = 12.61 would in a round band. By direction and band, the masses run from about 2.0 to 18 or more, so one mass stands for them only roughly. The polaron's binding and mass count as no value, since so strongly coupled a carrier may well trap itself and hop, which a large polaron's model doesn't describe. The conductivity mass and the polaron's mass are unsure, since they depend on how the band is interpolated and averaged between the calculated directions.", "Each band within 0.12 eV of an edge is calculated out to 0.4 Å⁻¹ from it, and interpolated smoothly between the calculated directions. The conductivity mass is from the carriers' mean squared speed in those bands, by Boltzmann's weights. Their kT is set to two fifths of the phonons' energy, so that a parabolic band's current would be carried at that energy.", "For the coupling and the range of masses, a band is taken as a parabola in each direction, which understates α and the polaron's mass where it flattens further out. Where it doesn't reach the phonons' energy, the parabola is fitted where it comes nearest to that, and is rough. In the coupling, a split-off band counts by its Boltzmann factor at 300 K, or is left out if it's over 0.04 eV away and flat in some direction. A polaron's mass is the conductivity mass times the factor that Feynman's whole solution gives for the ellipsoid that best fits its band.", "The remaining notes are on the crystal's structure and ground state.", "Learned potentials relaxed some other structures of this formula and put them higher, and DFT didn't calculate them, so one may still be lower.", "Without spin–orbit coupling, a wide gap in r²SCAN of an oxide of Bi is typically within about 10% of the measured edge of absorption."]}, "run_times": {"this_property": ["r²SCAN DFPT Γ-point phonons, permittivity and Born charges with their ground state (34 atoms, 30 k-points, 240-point k-mesh for the field's response in a reduced basis): 20 min on 16 vCPUs (AMD EPYC).", "r²SCAN single point with band energies, 6 runs (34 atoms, 30 k-points): from 5 s (bands at 1 k-point) to 1.8 min (bands at 197 k-points) on 16 vCPUs, summing to 4.1 min.", "Together these used 6.3 vCPU-hours."]}}